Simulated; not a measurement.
{"formula": "Ca2ScMoO6", "space_group": "P2_1/c", "property": "phonon spectrum", "method": {"name": "harmonic phonons by finite displacements in r²SCAN+U", "program": "The DFT code for the forces and phonopy 4.13 for the interpolation, with our own scripts for the force constants and sums", "known_error": "In our tests of r²SCAN on magnetic insulators, mostly with a U, the highest optical frequency at Γ, without any longitudinal shift, was typically 1% from the measured one and at worst 35% (17 crystals), and the entropy, which lacks the spins' part, up to 22% too low (4)."}, "notes": ["The force constants are from frozen waves at 8 distinct wavevectors, on a superlattice that is at least 10 Å across.", "The LO–TO splitting is from Born charges and ε∞ found by perturbation theory with PBEsol+U, on the crystal as relaxed in PBEsol+U, with a U of 4.38 eV on Mo, so the longitudinal modes and the highest frequency are less sure than the rest.", "The sums over the modes are given whether or not the crystal survives to each temperature, and leave out anharmonicity, thermal expansion and the spins' part.", "An instability between the calculated wavevectors could be missed, as could a weak one to a uniform strain.", "The Debye temperature is that of a Debye spectrum with the same mean frequency, and can lie far from the usual one, which rests on the sound waves.", "The dispersion's lines are in the reciprocal axes of the conventional cell, and run from Γ up to the wave that doubles the primitive cell. A point with * is interpolated, which is least sure for the lowest branches, and can make a real mode imaginary. At ζ = 0 the longitudinal modes have their shift for that direction.", "Wavevectors q are in the reciprocal axes of the conventional cell.", "The remaining notes are on the crystal's structure and ground state.", "The gap in r²SCAN+U may be too narrow, but a U on Mo or W can also open a gap in a crystal that is really a metal.", "r²SCAN+U can choose the wrong magnetic order, or give one to a crystal that really has none.", "A U can give moments to a compound with one d electron that really has none, as it does the metal SrVO₃, and VO₂, whose ions really pair."], "caution": "The crystal's structure or ground state is in some doubt; see the notes after the results.", "structure": {"cell": {"a": 5.444, "b": 5.632, "c": 9.607, "beta": 125.09}, "sites": [["Ca", "4e", 0.2431, 0.0535, 0.7518], ["Sc", "2a", 0, 0, 0], ["Mo", "2d", 0.5, 0, 0.5], ["O", "4e", 0.1685, 0.1877, 0.455], ["O", "4e", 0.2554, 0.7047, 0.4485], ["O", "4e", 0.3497, 0.0333, 0.2554]], "relaxed_in": "r²SCAN+U (U = 2.7 eV on Mo)", "starting_structure": "a calculated one from the Alexandria database"}, "values": {"has_imaginary_modes": false, "highest_frequency_cm-1": 789, "optical_frequencies_at_gamma_cm-1": [121, 125, 141, 143, 143, 158, 167, 174, 174, 180, 181, 184, 198, 208, 210, 222, 224, 235, 235, 242, 255, 272, 274, 278, 285, 286, 295, 304, 309, 316, 319, 335, 345, 358, 366, 375, 388, 391, 423, 425, 425, 435, 438, 452, 468, 509, 520, 527, 533, 551, 557, 564, 566, 572, 704, 764, 789], "frequencies_at_zone_boundary_cm-1": {"q = (0, 0, 1/2)": [85, 85, 88, 88, 128, 128, 152, 152, 156, 156, 176, 176, 191, 191, 198, 198, 211, 211, 222, 222, 235, 235, 251, 251, 269, 269, 275, 275, 306, 306, 312, 312, 328, 328, 341, 341, 367, 367, 381, 381, 425, 425, 429, 429, 442, 442, 467, 467, 517, 517, 540, 540, 560, 560, 564, 564, 716, 716, 779, 779], "q = (1/2, 1/2, 1/2)": [94, 94, 109, 109, 137, 137, 144, 144, 157, 157, 160, 160, 170, 170, 195, 195, 202, 202, 235, 235, 236, 236, 242, 242, 253, 253, 289, 289, 313, 313, 313, 313, 326, 326, 351, 351, 364, 364, 385, 385, 420, 420, 441, 441, 454, 454, 464, 464, 521, 521, 527, 527, 569, 569, 582, 582, 714, 714, 766, 766], "q = (1/2, 0, 0)": [105, 110, 112, 122, 123, 124, 131, 142, 149, 156, 156, 174, 183, 188, 195, 203, 219, 222, 230, 238, 242, 249, 261, 262, 271, 277, 294, 296, 310, 317, 327, 330, 331, 339, 344, 359, 363, 366, 369, 381, 383, 401, 401, 408, 467, 476, 477, 478, 525, 526, 536, 539, 541, 549, 571, 579, 751, 756, 770, 771], "q = (1/2, 0, 1/2)": [108, 108, 114, 114, 135, 135, 140, 140, 146, 146, 153, 153, 189, 189, 208, 208, 218, 218, 223, 223, 238, 238, 260, 260, 275, 275, 291, 291, 310, 310, 318, 318, 330, 330, 351, 351, 365, 365, 386, 386, 390, 390, 412, 412, 469, 469, 482, 482, 521, 521, 532, 532, 551, 551, 575, 575, 749, 749, 769, 769], "q = (0, 1/2, 1/2)": [108, 108, 114, 114, 126, 126, 131, 131, 153, 153, 162, 162, 202, 202, 208, 208, 222, 222, 235, 235, 237, 237, 270, 270, 285, 285, 287, 287, 318, 318, 324, 324, 331, 331, 347, 347, 376, 376, 380, 380, 400, 400, 403, 403, 462, 462, 469, 469, 522, 522, 539, 539, 561, 561, 575, 575, 752, 752, 765, 765], "q = (0, 1/2, 0)": [112, 112, 114, 114, 124, 124, 136, 136, 164, 164, 169, 169, 174, 174, 202, 202, 211, 211, 231, 231, 243, 243, 256, 256, 274, 274, 292, 292, 305, 305, 334, 334, 336, 336, 344, 344, 368, 368, 395, 395, 402, 402, 404, 404, 464, 464, 472, 472, 519, 519, 535, 535, 563, 563, 572, 572, 745, 745, 763, 763], "q = (1/2, 1/2, 0)": [117, 117, 121, 121, 127, 127, 139, 139, 146, 146, 156, 156, 174, 174, 188, 188, 208, 208, 226, 226, 235, 235, 245, 245, 288, 288, 291, 291, 297, 297, 325, 325, 348, 348, 356, 356, 383, 383, 388, 388, 393, 393, 406, 406, 464, 464, 474, 474, 526, 526, 539, 539, 560, 560, 583, 583, 722, 722, 768, 768]}, "dispersion_cm-1": {"(ζ, 0, 0)": {"ζ = 0": [0, 0, 0, 121, 128, 141, 143, 143, 167, 174, 174, 178, 180, 181, 184, 202, 208, 210, 222, 224, 235, 242, 255, 257, 274, 278, 281, 286, 295, 298, 309, 314, 319, 335, 344, 345, 358, 372, 375, 390, 423, 425, 425, 434, 438, 452, 460, 468, 520, 520, 527, 533, 551, 557, 566, 573, 704, 731, 764, 789], "ζ = 1/4*": [80, 81, 113, 126, 133, 133, 135, 147, 156, 157, 165, 173, 174, 188, 193, 199, 202, 216, 219, 224, 234, 251, 257, 264, 271, 287, 290, 294, 300, 307, 315, 325, 328, 337, 343, 348, 349, 362, 373, 386, 404, 414, 414, 422, 451, 471, 474, 476, 521, 522, 525, 529, 552, 553, 572, 575, 727, 740, 768, 785], "ζ = 1/2": [105, 110, 112, 122, 123, 124, 131, 142, 149, 156, 156, 174, 183, 188, 195, 203, 219, 222, 230, 238, 242, 249, 261, 262, 271, 277, 294, 296, 310, 317, 327, 330, 331, 339, 344, 359, 363, 366, 369, 381, 383, 401, 401, 408, 467, 476, 477, 478, 525, 526, 536, 539, 541, 549, 571, 579, 751, 756, 770, 771]}, "(0, ζ, 0)": {"ζ = 0": [0, 0, 0, 123, 125, 141, 143, 147, 158, 168, 174, 174, 180, 181, 184, 198, 208, 211, 224, 227, 235, 242, 249, 255, 272, 274, 278, 285, 295, 297, 304, 316, 319, 333, 345, 358, 366, 375, 388, 391, 423, 425, 425, 427, 435, 447, 452, 472, 509, 527, 530, 551, 557, 561, 564, 573, 704, 718, 764, 789], "ζ = 1/4*": [64, 68, 108, 121, 133, 139, 139, 147, 150, 157, 163, 178, 179, 186, 191, 199, 203, 210, 225, 228, 240, 246, 252, 257, 259, 272, 288, 298, 303, 314, 317, 319, 324, 331, 350, 353, 362, 371, 385, 394, 408, 415, 420, 423, 440, 453, 469, 474, 517, 525, 533, 541, 550, 560, 569, 580, 718, 729, 763, 785], "ζ = 1/2": [112, 112, 114, 114, 124, 124, 136, 136, 164, 164, 169, 169, 174, 174, 202, 202, 211, 211, 231, 231, 243, 243, 256, 256, 274, 274, 292, 292, 305, 305, 334, 334, 336, 336, 344, 344, 368, 368, 395, 395, 402, 402, 404, 404, 464, 464, 472, 472, 519, 519, 535, 535, 563, 563, 572, 572, 745, 745, 763, 763]}, "(0, 0, ζ)": {"ζ = 0": [0, 0, 0, 121, 131, 143, 143, 148, 167, 173, 174, 174, 180, 181, 184, 200, 208, 210, 222, 224, 235, 235, 242, 255, 274, 278, 282, 286, 295, 302, 309, 314, 319, 335, 345, 347, 358, 375, 380, 389, 423, 425, 425, 429, 438, 441, 452, 468, 515, 520, 533, 551, 557, 559, 566, 573, 704, 705, 764, 789], "ζ = 1/4*": [45, 46, 85, 113, 121, 133, 135, 148, 164, 173, 173, 183, 186, 186, 195, 201, 204, 212, 221, 224, 232, 236, 248, 248, 268, 272, 279, 286, 292, 307, 310, 316, 325, 334, 337, 351, 360, 376, 379, 381, 422, 425, 427, 434, 436, 449, 449, 473, 515, 519, 532, 548, 557, 560, 565, 569, 711, 711, 768, 787], "ζ = 1/2": [85, 85, 88, 88, 128, 128, 152, 152, 156, 156, 176, 176, 191, 191, 198, 198, 211, 211, 222, 222, 235, 235, 251, 251, 269, 269, 275, 275, 306, 306, 312, 312, 328, 328, 341, 341, 367, 367, 381, 381, 425, 425, 429, 429, 442, 442, 467, 467, 517, 517, 540, 540, 560, 560, 564, 564, 716, 716, 779, 779]}}, "density_of_states": {"bin_width_cm-1": 40, "percent_of_modes": [0, 1, 5, 11, 9, 9, 8, 9, 9, 7, 6, 6, 1, 8, 4, 0, 0, 0, 3, 3]}, "mean_frequency_cm-1": 339, "mean_frequency_by_element_cm-1": {"Ca": 205, "Sc": 291, "Mo": 258, "O": 406}, "debye_temperature_of_the_mean_frequency_K": 651, "widest_gap_cm-1": 120, "branch_groups": [{"branches": 48, "range_cm-1": [0, 483], "kinetic_energy_percent": {"O": 52, "Ca": 25, "Sc": 12, "Mo": 11}}, {"branches": 8, "range_cm-1": [509, 584], "kinetic_energy_percent": {"O": 94}}, {"branches": 4, "range_cm-1": [704, 789], "kinetic_energy_percent": {"O": 94}}], "zero_point_energy_meV_per_atom": 63.1, "vibrational_free_energy_meV_per_atom": {"50 K": 63, "100 K": 62, "200 K": 54, "298 K": 38, "600 K": -48, "1000 K": -219}, "vibrational_entropy_J_per_K_mol_atoms": {"50 K": 0.7, "100 K": 4.0, "200 K": 12.1, "298 K": 19.2, "600 K": 34.4, "1000 K": 46.6}, "isochoric_heat_capacity_J_per_K_mol_atoms": {"50 K": 2.2, "100 K": 7.7, "200 K": 15.8, "298 K": 19.6, "600 K": 23.3, "1000 K": 24.3}, "isochoric_specific_heat_at_298_K_J_per_g_K": 0.619, "mean_on_site_force_constant_N_per_m": {"Ca": 118, "Sc": 259, "Mo": 500, "O": 184}, "rms_displacement_along_one_axis_at_298_K_Å": {"Ca": 0.084, "Sc": 0.063, "Mo": 0.055, "O": 0.082}, "rms_displacement_along_one_axis_at_0_K_Å": {"Ca": 0.049, "Sc": 0.04, "Mo": 0.031, "O": 0.057}, "rms_displacement_by_axis_at_298_K_Å": {"Ca": {"a": 0.083, "b": 0.081, "c": 0.086}, "Sc": {"a": 0.063, "b": 0.064, "c": 0.062}, "Mo": {"a": 0.055, "b": 0.055, "c": 0.054}, "O": {"a": 0.081, "b": 0.082, "c": 0.083}}}, "ground_state": {"method": "r²SCAN+U", "program": "dft", "energy_above_hull_meV_per_atom": 0, "magnetic_order": "ferromagnetic", "kind_of_order_is_decided_in_this_method": false}, "notes_on_the_results": {"notes": ["The optical frequencies at Γ are without the shift of the longitudinal modes, which takes none above the highest.", "The zone's boundary is listed only where a wave doubles the cell. The softest mode there has 32% of its kinetic energy on Mo, 29% on O, 24% on Ca and 14% on Sc, and moves the atoms mostly along a.", "The forces are those of its calculated ferromagnetic order at 0 K.", "The remaining notes are on the crystal's structure and ground state.", "The magnetic order is undecided, since the lowest states are too close to rank with confidence.", "The gap depends on the order: in r²SCAN+U and on the same k-points, another state, with opposed spins and no net moment, has a gap that is 0.37 eV wider."]}, "run_times": {"this_property": ["r²SCAN+U single point, 145 runs (spin-polarised): from 32 s (20 atoms, 256 k-points) to 4.8 min (40 atoms, 128 k-points) on 16 vCPUs (AMD EPYC), summing to 7.1 h.", "PBEsol+U single point, 4 runs (20 atoms, spin-polarised): from 11 s (24 k-points, light settings) to 22 s (36 k-points) on 4 vCPUs (AMD EPYC), summing to 62 s.", "PBEsol+U single point, 2 runs (20 atoms, spin-polarised): 17 s (192 k-points) and 17 s (168 k-points) on 16 vCPUs (AMD EPYC).", "PBEsol+U search for the lowest filling of the orbitals, 2 runs (20 atoms, 12 k-points, spin-polarised, light settings): 10 s to 2.7 min each on 4 vCPUs (AMD EPYC).", "PBEsol+U relaxation (20 atoms, 72 k-points, spin-polarised, 7 steps): 20 s on 16 vCPUs (AMD EPYC).", "PBEsol+U single point with band energies, 3 runs (20 atoms, 168 k-points, spin-polarised): from 16 s (bands at 20 k-points) to 33 s (bands at 166 k-points) on 16 vCPUs (AMD EPYC), summing to 67 s.", "PBEsol+U DFPT permittivity and Born charges with their ground state (20 atoms, 96 k-points, further k-points of its own for the field's response, spin-polarised): 95 s on 16 vCPUs (AMD EPYC).", "phonopy, phonon spectrum and thermal properties from given force constants (20 atoms): 6 s on 4 vCPUs (AMD EPYC).", "phonopy, phonon density of states from given force constants (20 atoms): 3 s on 4 vCPUs (AMD EPYC).", "phonopy, phonon dispersion from given force constants (20 atoms): 2 s on 4 vCPUs (AMD EPYC).", "Together these used 114 vCPU-hours."]}}